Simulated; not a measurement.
{"formula": "CaSnB2S6", "space_group": "R-3", "property": "relaxed structure and formation energy", "method": {"name": "r²SCAN", "program": "dft", "known_error": "On compounds other than oxides and halides in our tests, it missed measured formation enthalpies by 0.06 eV per atom and volumes by 1.6% on average. Its competing phases and elements may have used one too. Put on one zero, their energies agreed within 0.13 meV per atom in nine of ten, but about one magnetic run in fifty ended in another state."}, "notes": ["A learned potential took the relaxation's first steps, and DFT finished it. No distortion of lower symmetry was looked for, except any that an order of spins or orbitals brings, so the crystal may be unstable against one.", "The values with spin–orbit coupling rest on a further run, with no atom moved. All the others leave it out.", "The hull is built from a list of measured and predicted phases of these elements, in the same method. Most of those were relaxed by a learned potential and then loosely by DFT, which in a few left the potential's cell as it was.", "Our list of phases has no other structure of this formula, so none was compared.", "The gap in r²SCAN is typically 20 to 30% too narrow, by our tests."], "structure": {"cell": {"a": 6.062, "c": 19.936}, "sites": [["Ca", "3a", 0, 0, 0], ["Sn", "3b", 0, 0, 0.5], ["B", "6c", 0, 0, 0.2381], ["S", "18f", 0.0118, 0.3039, 0.2429]], "relaxed_in": "r²SCAN", "before_relaxation": {"source": "a calculated one from the Open Quantum Materials Database", "space_group": "R-3", "cell": {"a": 6.096, "c": 20.022}, "sites": [["Ca", "3a", 0, 0, 0], ["Sn", "3b", 0, 0, 0.5], ["B", "6c", 0, 0, 0.2387], ["S", "18f", 0.0111, 0.3024, 0.2435]]}}, "values": {"formation_energy_eV_per_atom": -0.815, "energy_above_hull_meV_per_atom": 74, "cohesive_energy_eV_per_atom": 4.36, "band_gap_eV": 1.3, "gap_is_direct": false, "least_direct_gap_eV": 1.52, "density_g_per_cm3": 2.93, "volume_Å3_per_atom": 21.15, "magnetic_order": "none", "formation_energy_with_spin_orbit_eV_per_atom": -0.813, "band_gap_with_spin_orbit_eV": 1.28, "least_direct_gap_with_spin_orbit_eV": 1.51, "dimensions_of_bonding": 3, "is_polar": false, "nearest_neighbours_Å": {"B–S": 1.81, "Sn–S": 2.58, "Ca–S": 2.83}, "neighbours": {"Ca": "6 S at 2.83 Å [CaS₆ octahedron, angles 84 to 96°]", "Sn": "6 S at 2.58 Å [SnS₆ octahedron]", "B": "3 S at 1.81 Å", "S": "1 B at 1.81 Å, 1 Sn at 2.58 Å and 1 Ca at 2.83 Å"}, "lowest_mixture_of_other_formulas": [{"formula": "B2S3", "space_group": "Cm", "share_of_atoms": 0.5, "formation_energy_eV_per_atom": -0.5, "structure_is_from": "our own calculations"}, {"formula": "SnS2", "space_group": "P-3m1", "share_of_atoms": 0.3, "formation_energy_eV_per_atom": -0.492, "structure_is_from": "the Materials Project"}, {"formula": "CaS", "space_group": "Fm-3m", "share_of_atoms": 0.2, "formation_energy_eV_per_atom": -2.461, "structure_is_from": "the Materials Project"}], "energy_above_that_mixture_meV_per_atom": 74}, "notes_on_the_results": {"notes": ["Through its 6 S, Ca shares corners with 6 Sn and 6 B. Through its 6 S, Sn shares corners with 6 Ca and 6 B. Through its 3 S, B shares corners with 3 Ca and 3 Sn.", "The formation energy is relative to fcc Ca, grey Sn, α-rhombohedral B and orthorhombic S₈.", "No moments survive from a start with parallel spins.", "The band gap is indirect, from Γ to the zone-boundary point k = (0, 0, 1.5). The least direct gap lies at a point near k = (0.02, 0, 0.78). Here k is in the reciprocal axes of the conventional cell."]}, "run_times": {"relaxation_and_ground_state": ["The learned potential PET-MAD, first guess at the structure, which DFT may not use (10 atoms): 17 s on 4 vCPUs (AMD EPYC).", "r²SCAN single point, 3 runs (10 atoms): from 7 s (32 k-points) to 10 s (196 k-points) on 4 vCPUs (AMD EPYC), summing to 27 s.", "r²SCAN relaxation (10 atoms, 50 k-points, 6 steps): 10 s on 4 vCPUs (AMD EPYC).", "r²SCAN single point with band energies, 4 runs (10 atoms, 4×4×4 k-mesh): from 10 s (bands at 20 k-points) to 15 s (bands at 63 k-points) on 4 vCPUs (AMD EPYC), summing to 45 s.", "r²SCAN+SOC single point with band energies (10 atoms, 32 k-points, bands at 11 k-points): 7 s on 16 vCPUs (AMD EPYC).", "Together these used 8.5 vCPU-minutes."]}}